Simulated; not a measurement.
{"formula": "InVO4", "space_group": "Cmcm", "property": "point defect", "of": {"defect": "Mg on In's site"}, "method": {"name": "HSE06 supercell at one k-point, with the atoms held where r²SCAN left them after a search in PBEsol, and corrected for its size", "program": "VASP 6.6.1, with our DFT code for the band gap and the permittivities, and pydefect 0.10.1 for the correction", "known_error": "Only two deep acceptors' levels were checked, which were 0.06 and 0.13 eV deeper than measured; it binds localised holes less deeply than our study in r²SCAN, by up to 2 eV in the widest gaps."}, "notes": ["Charges from +3 to −1 were calculated, in a supercell of 72 atoms whose images lie 9.6 Å apart. There, at one mean-value k-point, away from Γ, VASP relaxed 13 defect structures with PBEsol, and then, with r²SCAN, the best at each charge that the defect held. A relaxation stops, often at its first step in the second functional, once it is predicted to gain under 4 meV more in the first or 8 meV in the second, and that gain is counted. One that runs out of steps may have up to 50 meV left. The size correction (after Kumagai and Oba) uses a static permittivity of 7.9 to 10.8 by axis.", "This Mg has no valence electron left to give once the defect's charge is −1, so at +1 the further holes are on the host's atoms, some of which may have formed a new bond. Only the nearest neighbours are listed, so longer bonds may be left out.", "In such a compound of V, HSE06's gap may be too wide as well as too narrow, and the levels' depths err with it.", "The remaining notes are on the crystal's structure and ground state.", "In our tests on thirteen oxides of pentavalent V, the gap in r²SCAN was from 13% narrower than the measured one to 30% wider, and more often wider."], "caution": "Some of these results are doubtful; see the notes after them.", "structure": {"cell": {"a": 5.745, "b": 8.523, "c": 6.645}, "sites": [["In", "4a", 0, 0, 0], ["V", "4c", 0, 0.3599, 0.25], ["O", "8f", 0, 0.248, 0.0458], ["O", "8g", 0.2431, 0.9752, 0.25]], "relaxed_in": "r²SCAN", "starting_structure": "a measured one from the Crystallography Open Database"}, "values": {"host_band_gap_eV": 4.71, "stable_charges": [1, -1], "further_charges_may_be_stable": true, "transition_levels": [{"charges": "+1/-1", "above_valence_band_eV": 0.67, "below_conduction_band_eV": 4.04}]}, "ground_state": {"method": "r²SCAN", "program": "our DFT code", "energy_above_hull_meV_per_atom": 0, "magnetic_order": "none"}, "notes_on_the_results": {"notes": ["VASP then ran HSE06 on three of the defect's structures and on the perfect cell, with the atoms held. Those are the states that were stable in r²SCAN or might become so, and the hybrid hasn't tested any other charge. The valence-band top is the perfect cell's highest level, moved by r²SCAN's step from its k-point to the true top, and the gap of 4.7 eV is HSE06's by our DFT code.", "As the Fermi level rises through the gap, the defect's charge goes from +1 to −1. (+1/−1) lies 0.67 eV above the valence-band top and 4.04 eV below the conduction-band bottom. It takes more than one electron at once, but there the charge 0 lies 0.07 eV higher, so near that a negative U isn't shown.", "Counting from the valence-band top, the study from r²SCAN's energies, in the same gap, has (+1/0) unsettled at 0.22 eV; (0/−1) at 0.91 eV. That study's energy at a charge of 0 isn't plain r²SCAN's, whose self-interaction tends to spread a carrier. The trapped hole's energy is taken from its orbital, as calculated in the same structure without that carrier.", "At a charge of −1, it has 6 O at 2.06 to 2.13 Å, where In had 6 O at 2.14 to 2.18 Å. At a charge of +1, it has 5 O at 1.95 to 2.19 Å, where In had 6 O at 2.14 to 2.18 Å (of which 1 O is now 2.38 Å away), and lies 0.3 Å off the site, and one O atom has moved 1.3 Å off its site.", "At a charge of 0, HSE06 leaves a force of 1.1 eV/Å, net of any in the perfect cell, on an atom of a localised state that misses being stable by 0.07 eV, so that state might gain up to some tenths of an eV by relaxing. With self-interaction taken out, the study in r²SCAN traps a hole 0.91 eV from the valence-band top, at a charge of 0. Methods can differ by half an eV or more on such a carrier, even on one structure."]}, "run_times": {"this_property": ["Our DFT code, r²SCAN single point (12 atoms, 60 k-points): 9 s on 4 vCPUs (Intel Xeon Platinum 8375C).", "Our DFT code, HSE06 single point with band energies (12 atoms, 45 k-points, bands at 1 k-point): 47 s on 16 vCPUs (Intel Xeon).", "Our DFT code, r²SCAN single point with band energies (12 atoms, 180 k-points, bands at 4 k-points): 18 s on 4 vCPUs (Intel Xeon).", "Our DFT code, r²SCAN DFPT Γ-point phonons, permittivity and Born charges with their ground state (12 atoms, 60 k-points, further k-points of its own for the field's response): 28 s on 16 vCPUs (AMD EPYC).", "pydefect, finite-size charge corrections, 20 runs: 2 to 4 s each on 4 vCPUs (AMD EPYC), summing to 57 s.", "Its runs, timed or not, include those on the perfect crystal, and the semilocal search for the defect's structures."]}}